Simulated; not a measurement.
{"formula": "LuTaO4", "space_group": "C2/c", "property": "refractive index and optical absorption", "method": {"name": "r²SCAN by independent particles, moved to HSE06's gap, without excitons, local fields, phonons or spin–orbit coupling", "program": "dft", "known_error": "In our tests on 54 crystals with direct gaps over 1.2 eV, it missed the refractive index measured below the gap by 3% on average, while Abbe numbers were about a quarter too high, and absorption near the edge was often only half the measured."}, "notes": ["r²SCAN puts lutetium's filled 4f level too high, so it may form the valence top here or mix into it, where a real crystal's doesn't.", "The onsets share the error of HSE06's gap. In our tests on 35 oxides of early transition metals to which it gave over 4 eV, HSE06's gap was always wider than the measured one, mostly an edge of absorption, by 1.0 eV on average.", "Coordinates of k are in the reciprocal axes of the conventional cell.", "The remaining notes are on the crystal's structure and ground state.", "In a wide-gap oxide of Ti, V, Nb, Ta, Mo or W, the gap in r²SCAN is typically 0 to 15% below the measured edge of absorption, by our tests."], "structure": {"cell": {"a": 6.919, "b": 10.831, "c": 5.025, "beta": 131.05}, "sites": [["Lu", "4e", 0, 0.1314, 0.25], ["Ta", "4e", 0, 0.6033, 0.25], ["O", "8f", 0.1612, 0.2888, 0.6608], ["O", "8f", 0.246, 0.4684, 0.2173]], "relaxed_in": "r²SCAN", "starting_structure": "a calculated one from the Materials Project"}, "values": {"refractive_index_at_long_wavelengths": 2.07, "electronic_permittivity": 4.28, "refractive_index_at_589_nm": 2.1, "refractive_index_at_589_nm_by_polarisation": {"along b": 2.07, "at 53° from a": 2.07, "at 12° from c": 2.17}, "birefringence_at_long_wavelengths": 0.096, "birefringence_at_589_nm": 0.104, "abbe_number": 44, "onset_of_direct_absorption_at_1_per_μm_eV": 6.0, "onset_above_band_gap_eV": 0.25, "onset_of_direct_absorption_at_10_per_μm_eV": 6.22, "direct_absorption_at_589_nm_per_μm": 0, "efficiency_of_an_ideal_solar_cell_0.5_μm_thick_by_direct_absorption_percent": 0.0}, "measured": ["Measured on LuTaO4 (M'-type fergusonite, P2/a, P2/c): electronic permittivity 4.18 (ceramic, 300 K, infrared reflectivity fit)."], "ground_state": {"method": "r²SCAN", "program": "dft", "energy_above_hull_meV_per_atom": 0, "magnetic_order": "none"}, "notes_on_the_results": {"notes": ["Every transition is moved up by 1.14 eV, which makes the least direct gap 5.90 eV, as in HSE06. The band gap in HSE06 is 5.75 eV, and without phonons nothing is absorbed between the two.", "The transition across r²SCAN's least direct gap, at the zone-boundary point k = (0, 1, 0), is forbidden or nearly so: its Kane energy 2|p|²/m is under 0.01 eV. The first transition at that point whose mean Kane energy is 1 eV or more lies 0.11 eV higher.", "Some polarisation reaches 1 per μm at 5.96 eV, and at 6.12 eV all of them do, a spread of 0.16 eV.", "Up to 13 eV, the mean ε₂, smoothed, has peaks of 5.1 at 7.1 eV, 4.8 at 8.6 eV, 6.4 at 9.8 eV and 6.5 at 10.5 eV."]}, "run_times": {"this_property": ["HSE06 single point with band energies (12 atoms, 45 k-points, bands at 4 k-points): 38 s on 16 vCPUs (AMD EPYC).", "r²SCAN single point with independent-particle optics, 2 runs (12 atoms, 128 k-points): 20 s (1 k-point for the optics, 42 empty bands) and 17 min (53 empty bands) on 4 vCPUs.", "Together these used 81 vCPU-minutes."]}}